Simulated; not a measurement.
{"formula": "LaCoSeO6", "space_group": "P312", "property": "electric field gradients and quadrupole couplings", "method": {"name": "r²SCAN+U (U = 2.3 eV on Co)", "program": "dft", "known_error": "In our tests on 74 crystals, none a known magnet or with a U, 83 quadrupole couplings lay typically 10% from the measured ones, but small ones can be far off, and in four salts with nearly degenerate d orbitals Fe's Mössbauer splittings were mostly 1.6 to 3 times too large."}, "notes": ["The gradients are for atoms at rest. Vzz is the tensor's principal value of largest size. A coupling is the size of eQVzz/h, for the isotope's tabulated quadrupole moment Q (Stone, IAEA, INDC(NDS)-0833, 2021).", "The remaining notes are on the crystal's structure and ground state.", "In a compound of low-spin Fe, Co or Ni without moments, the gap in r²SCAN+U can be too wide as well as too narrow."], "values": {"sites": {"La": {"Vzz_1e21_V_per_m2": -20.2, "asymmetry": 0.0, "isotope": "139La", "quadrupole_coupling_size_MHz": 100, "highest_NQR_line_MHz": 21.5}, "Co": {"Vzz_1e21_V_per_m2": 0.71, "asymmetry": 0.0, "Vzz_axis": "along c", "isotope": "59Co", "quadrupole_coupling_size_MHz": 7.17, "highest_NQR_line_MHz": 1.54}, "Se": {"Vzz_1e21_V_per_m2": 2.0, "asymmetry": 0.0}, "O": {"Vzz_1e21_V_per_m2": 12.9, "asymmetry": 0.78, "isotope": "17O", "quadrupole_coupling_size_MHz": 7.98, "highest_NQR_line_MHz": 2.19}}}, "structure": {"cell": {"a": 4.898, "c": 5.225}, "sites": [["La", "1a", 0, 0, 0], ["Co", "1d", "1/3", "2/3", 0.5], ["Se", "1f", "2/3", "1/3", 0.5], ["O", "6l", 0.383, 0.0144, 0.6968]], "relaxed_in": "r²SCAN+U (U = 2.3 eV on Co)", "starting_structure": "a guess, made by putting other elements into another crystal's structure, and relaxing or resizing it with learned potentials"}, "ground_state": {"method": "r²SCAN+U", "program": "dft", "energy_above_hull_meV_per_atom": 38, "magnetic_order": "none"}, "notes_on_the_results": {"notes": ["By Löwdin's projections, Co's d orbitals hold 7.26 electrons, and dxy + dx²−y² − (dxz + dyz)/2 − dz² is −0.03, with z along the axis of Vzz. These counts move charge from anions to cations, so they compare only between sites with like neighbours, and to about 0.03 electron. A positive imbalance makes Vzz more positive, but uneven p orbitals, which aren't counted, often outweigh it."]}, "run_times": {"this_property": ["r²SCAN+U single point with electric field gradients (9 atoms, 448 k-points): 23 s on 4 vCPUs (AMD EPYC).", "r²SCAN+U single point (9 atoms, 448 k-points): 24 s on 4 vCPUs (AMD EPYC).", "Together these used 3.1 vCPU-minutes."]}}